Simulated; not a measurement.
{"formula": "TmRh3B", "space_group": "Pm-3m", "property": "magnetic ground state among collinear orders", "method": {"name": "r²SCAN", "program": "our DFT code", "known_error": "On metals with no moment on V to Ni or in an f shell in our tests, it told rightly whether a magnet has a net moment or is an antiferromagnet in 4 of 7, gave moments to 7 of 18 that have no magnetic order, and made weak magnets' moments several times too large. Its competing phases and elements may have used one too. Put on one zero, their energies agreed within 0.13 meV per atom in nine of ten, but about one magnetic run in fifty ended in another state."}, "notes": ["The moments are spins alone, and a site's is that within a sphere whose radius is about 0.4 of its atom's shortest bond.", "The polarisation is averaged over about 0.1 eV.", "Tm is calculated as trivalent, with its 4f electrons held in the core, so their moment and levels are left out. Its PAW file is pslibrary's, regenerated with an added f projector that was set by agreement with VASP."], "caution": "Some of these results are doubtful; see the notes after them.", "structure": {"cell": {"a": 4.145}, "sites": [["Tm", "1a", 0, 0, 0], ["Rh", "3c", 0, 0.5, 0.5], ["B", "1b", 0.5, 0.5, 0.5]], "relaxed_in": "r²SCAN", "starting_structure": "a measured one from the Crystallography Open Database"}, "values": {"magnetic_order_without_4f_moments": "ferromagnetic", "kind_of_order_is_decided_in_this_method": false, "net_moment_without_4f_moments_μB_per_formula_unit": 0.46, "magnetisation_without_4f_moments_T": 0.075, "site_moments_without_4f_moments_μB": {"Rh": 0.16}, "spin_polarisation_at_fermi_level_percent_without_4f_moments": 6, "list_of_orders": [{"order": "parallel spins", "energy_meV_per_magnetic_atom": 0}, {"order": "no moments", "energy_meV_per_magnetic_atom": 1.1}]}, "ground_state": {"method": "r²SCAN", "program": "our DFT code", "energy_above_hull_meV_per_atom": 0}, "notes_on_the_results": {"notes": ["By their coarse meshes of k-points, the list's energies can be several meV off.", "The magnetic order is undecided, since the lowest states are too close to rank with confidence. One of them has no moments, and the values are for another. DFT often gives a metal weak moments, outside its 4f shells, that the real one lacks, so this one's may not be real.", "This is the lowest state found from six collinear starts. The list's distances and energies, per Rh, are from rougher runs with fewer k-points, on the structure relaxed from parallel spins. With the full k-points, and relaxed only where that promised a gain, the best other state lies 1.7 meV per Rh higher."]}}